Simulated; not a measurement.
{"formula": "Rb4Tb3BiS8", "space_group": "R-3m", "property": "effective masses", "method": {"name": "r²SCAN+rVV10 without spin–orbit coupling or phonons, as the bare bands' conductivity masses, averaged over each edge's carriers at 300 K", "program": "Our DFT code and BoltzTraP2 26.3.1", "known_error": "We have no test with 4f electrons in the core, and in our tests against HSE06 with spin–orbit coupling, r²SCAN's mean masses were 8% off for the electrons of 12 semiconductors and 13% off for the holes of nine, which were mostly too light."}, "notes": ["A carrier's mass is the harmonic mean over directions.", "The distance to the next band is the least at one k-point, among the states within 0.1 eV of the edge.", "Spin–orbit coupling on its heavy atoms can change the masses markedly.", "Real 4f levels, which are left out, can lie within the gap, and then take the place of a band edge.", "The calculated cell is nearly 4 copies of a smaller one. That folds the bands, so the next band can be the same one, brought from another wavevector.", "The remaining notes are on the crystal's structure and ground state.", "Tb is calculated as trivalent, with its 4f electrons held in the core, so their moment and levels are left out. Its PAW file is pslibrary's, regenerated with an added f projector that was set by agreement with VASP.", "The gap in r²SCAN+rVV10 is usually too narrow, but the 4f levels that are left out, above all Pr's and Tb's, can really lie inside a wide gap, and make the real one narrower still.", "With spin–orbit coupling a gap in r²SCAN+rVV10 is usually too narrow, so it needn't be nearer the real one than the gap without.", "The ground state's values with spin–orbit coupling are our DFT code's without it, plus the changes that VASP finds in r²SCAN, since our DFT code can't add it with our PAW files that hold 4f electrons in the core."], "caution": "The crystal's structure or ground state is in some doubt; see the notes after the results.", "structure": {"cell": {"a": 8.166, "c": 22.824}, "sites": [["Rb", "3a", 0, 0, 0], ["Rb", "9e", 0.5, 0, 0], ["Tb", "9d", 0.5, 0, 0.5], ["Bi", "3b", 0, 0, 0.5], ["S", "6c", 0, 0, 0.2314], ["S", "18h", 0.1636, 0.8364, 0.101]], "relaxed_in": "r²SCAN+rVV10", "starting_structure": "a calculated one from the Alexandria database"}, "values": {"electron_mass_mₑ": 0.65, "electron_masses_by_direction_mₑ": {"in the ab plane": 0.61, "along c": 0.73}, "electron_density_of_states_mass_mₑ": 1.0, "effective_density_of_conduction_states_at_300_K_per_cm3": 2.6e+19, "distance_to_the_next_conduction_band_eV": 0.0, "hole_mass_mₑ": 1.5, "hole_masses_by_direction_mₑ": {"in the ab plane": 1.1, "along c": 9.0}, "hole_density_of_states_mass_mₑ": 6.5, "effective_density_of_valence_states_at_300_K_per_cm3": 4.1e+20, "distance_to_the_next_valence_band_eV": 0.38}, "ground_state": {"method": "r²SCAN+rVV10", "program": "our DFT code", "energy_above_hull_meV_per_atom": 1, "magnetic_order_without_4f_moments": "none"}, "notes_on_the_results": {"notes": ["Two bands meet at the conduction bottom, to within 5 meV.", "The remaining notes are on the crystal's structure and ground state.", "The ground state's band edges weren't searched for again with spin–orbit coupling, so its gap with that may be too wide."]}, "run_times": {"this_property": ["Our DFT code, r²SCAN+rVV10 single point with band energies, 5 runs (16 atoms, 25 k-points): from 7 s (bands at 19 k-points) to 43 s (bands at 320 k-points) on 16 vCPUs (Intel Xeon), summing to 2.3 min.", "Our DFT code, r²SCAN+rVV10 single point with band energies, 2 runs (16 atoms, 25 k-points): 15 s (bands at 1 k-point) and 21 s (bands at 14 k-points) on 4 vCPUs (Intel Xeon).", "BoltzTraP2, band interpolation and Boltzmann transport (16 atoms, 6 bands, 390 irreducible k-points): 16 s on 4 vCPUs (AMD EPYC).", "Together these used 40 vCPU-minutes."]}}